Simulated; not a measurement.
{"formula": "EuPdZn", "space_group": "Pnma", "property": "magnetic ground state among collinear orders", "method": {"name": "r²SCAN", "program": "dft", "known_error": "On compounds whose moments are Eu's in our tests, it told rightly whether a magnet has a net moment or is an antiferromagnet in 40 of 65, gave a net moment to 25 of the 51 antiferromagnets, and gave moments to all 6 that have no magnetic order. Its competing phases and elements may have used one too. Put on one zero, their energies agreed within 0.13 meV per atom in nine of ten, but about one magnetic run in fifty ended in another state."}, "notes": ["The moments are spins alone, and a site's is that within a sphere whose radius is about 0.4 of its atom's shortest bond.", "The polarisation is averaged over about 0.1 eV.", "Eu's filled 4f levels lie too high, and can add states of one spin at the Fermi level, so the polarisation may be far too large.", "r²SCAN puts Eu's filled 4f levels too high, which narrows the gap of a compound of divalent Eu or closes it, and its volume can be 5% too small.", "r²SCAN can choose the wrong magnetic order in a metal."], "caution": "Some of these results are doubtful; see the notes after them.", "structure": {"cell": {"a": 7.238, "b": 4.476, "c": 7.76}, "sites": [["Eu", "4c", 0.0123, 0.25, 0.1955], ["Pd", "4c", 0.296, 0.25, 0.9015], ["Zn", "4c", 0.1694, 0.25, 0.5787]], "relaxed_in": "r²SCAN", "starting_structure": "a calculated one from the Materials Project"}, "values": {"magnetic_order": "ferromagnetic", "kind_of_order_is_decided_in_this_method": true, "net_moment_μB_per_formula_unit": 7.12, "magnetisation_T": 1.32, "site_moments_μB": {"Eu": 6.79, "Pd": -0.03}, "spin_polarisation_at_fermi_level_percent": 42, "list_of_orders": [{"order": "parallel spins", "energy_meV_per_magnetic_atom": 0}, {"order": "spins opposed in none of the Eu–Eu pairs at 3.72 Å and half at 3.77 Å", "energy_meV_per_magnetic_atom": 6.5}, {"order": "spins opposed in half of the Eu–Eu pairs at 3.72 Å and none at 3.77 Å", "energy_meV_per_magnetic_atom": 7.9}, {"order": "spins opposed in all of the Eu–Eu pairs at 3.72 Å and half at 3.77 Å", "energy_meV_per_magnetic_atom": 7.9}]}, "ground_state": {"method": "r²SCAN", "program": "dft", "energy_above_hull_meV_per_atom": 0}, "notes_on_the_results": {"notes": ["By their coarse meshes of k-points, the list's energies can be several meV off.", "Learned potentials relaxed some other structures of this formula and put them higher, and DFT didn't calculate them, so one may still be lower.", "This is the lowest state found from ten collinear starts. The list's distances and energies, per Eu, are from rougher runs with fewer k-points, on the structure relaxed from parallel spins. With the two compared states relaxed and with the full k-points, the best other state of short period lies 8.7 meV per Eu higher. An order that turns over less often, as with two layers up and two down, lies closer to parallel spins, at +6.4 meV per Eu with the full k-points, but isn't counted as the best other state. At least one more order whose period is longer than the shortest in its direction lies closer too, and isn't counted either. The list leaves out further states, from +8.4 up."]}}